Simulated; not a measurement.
{"formula": "RbPbPS4", "space_group": "P2_12_12_1", "property": "electric field gradients and quadrupole couplings", "method": {"name": "r²SCAN+rVV10", "program": "dft", "known_error": "In our tests on 74 crystals, 83 quadrupole couplings of various elements lay typically 10% from the measured ones, and within 25% four times in five, though small ones can be far off."}, "notes": ["The gradients are for atoms at rest. Vzz is the tensor's principal value of largest size. A coupling is the size of eQVzz/h, for the isotope's tabulated quadrupole moment Q (Stone, IAEA, INDC(NDS)-0833, 2021). A site's number counts its element's sites in the structure's order.", "Spin–orbit coupling is left out, which can move the gradients at and beside Pb. In our tests it moved some heavy elements' by next to nothing, and Bi's in Bi₂Se₃ by over half.", "We haven't compared a gradient at Pb with measurement, so the known error doesn't cover it.", "The remaining notes are on the crystal's structure and ground state.", "The gap in r²SCAN+rVV10 is typically 20 to 30% too narrow, by our tests.", "With spin–orbit coupling a gap in r²SCAN+rVV10 is usually too narrow, so it needn't be nearer the real one than the gap without."], "structure": {"cell": {"a": 6.435, "b": 6.712, "c": 17.191}, "sites": [["Rb", "4a", 0.0114, 0.0045, 0.0423], ["Pb", "4a", 0.2117, 0.5262, 0.7302], ["P", "4a", 0.2191, 0.0114, 0.3476], ["S", "4a", 0.0438, 0.5062, 0.0866], ["S", "4a", 0.098, 0.7502, 0.8745], ["S", "4a", 0.1114, 0.2411, 0.8675], ["S", "4a", 0.1511, 0.0336, 0.2304]], "relaxed_in": "r²SCAN+rVV10", "starting_structure": "a measured one from the Crystallography Open Database"}, "values": {"sites": {"Rb": {"Vzz_1e21_V_per_m2": 3.99, "asymmetry": 0.43, "Vzz_axis": "at 50° to its shortest bond (to S)", "isotope": "87Rb", "quadrupole_coupling_size_MHz": 12.9, "highest_NQR_line_MHz": 6.64}, "Pb": {"Vzz_1e21_V_per_m2": 11.0, "asymmetry": 0.58}, "P": {"Vzz_1e21_V_per_m2": 1.05, "asymmetry": 0.35}, "S1": {"Vzz_1e21_V_per_m2": 17.6, "asymmetry": 0.33, "isotope": "33S", "quadrupole_coupling_size_MHz": 29.6, "highest_NQR_line_MHz": 15.1}, "S2": {"Vzz_1e21_V_per_m2": 16.9, "asymmetry": 0.09, "isotope": "33S", "quadrupole_coupling_size_MHz": 28.4, "highest_NQR_line_MHz": 14.2}, "S3": {"Vzz_1e21_V_per_m2": 16.9, "asymmetry": 0.07, "isotope": "33S", "quadrupole_coupling_size_MHz": 28.4, "highest_NQR_line_MHz": 14.2}, "S4": {"Vzz_1e21_V_per_m2": 16.0, "asymmetry": 0.25, "isotope": "33S", "quadrupole_coupling_size_MHz": 26.9, "highest_NQR_line_MHz": 13.6}}}, "ground_state": {"method": "r²SCAN+rVV10", "program": "dft", "energy_above_hull_meV_per_atom": 0, "magnetic_order": "none"}, "run_times": {"this_property": ["r²SCAN+rVV10 single point with electric field gradients (28 atoms, 60 k-points): 20 s on 16 vCPUs (AMD EPYC)."]}}